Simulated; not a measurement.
{"formula": "ZrRh5Zn2", "space_group": "I4/mmm", "property": "Bader charges", "method": {"name": "r²SCAN, with Bader's analysis of the density", "program": "our DFT code", "known_error": "In our tests on over 100 crystals, our DFT code's and VASP's mean charges of an element differed by 0.01 e in the median, and by about 0.3 e at most, in perchlorates, where our DFT code's match a calculation with all the electrons."}, "notes": ["Sites are numbered by element in the order of the structure's list, and are given only where an element's atoms differ by 0.05 e or more.", "A Bader charge is not an oxidation state: in a salt it's usually smaller, and in an alloy it also counts how the atoms share the space.", "Our own script averages the atoms' charges, and gives any maximum of the density on a bond between two like atoms of a non-metal or metalloid to those atoms.", "Electrons between the atoms, as in an electride, count as an atom's unless the density has a maximum there."], "values": {"mean_charges_e": {"Zr": 1.77, "Rh": -0.52, "Zn": 0.41}, "charges_of_unlike_sites_e": {"Rh1": -0.43, "Rh2": -0.54}, "mean_basin_volumes_Å3": {"Zr": 11.7, "Rh": 16.3, "Zn": 10.7}}, "structure": {"cell": {"a": 4.037, "c": 14.024}, "sites": [["Zr", "2a", 0, 0, 0], ["Rh", "2b", 0, 0, 0.5], ["Rh", "8g", 0, 0.5, 0.1336], ["Zn", "4e", 0, 0, 0.2499]], "relaxed_in": "r²SCAN", "starting_structure": "a calculated one from the Alexandria database"}, "ground_state": {"method": "r²SCAN", "program": "our DFT code", "energy_above_hull_meV_per_atom": 22, "magnetic_order": "none"}, "run_times": {"this_property": ["Our DFT code, r²SCAN single point with Bader charges (8 atoms, 800 k-points): 23 s on 4 vCPUs (AMD EPYC)."]}}